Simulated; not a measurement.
{"formula": "SrGa2Ge2O8", "space_group": "P2_1/c", "property": "point defect", "of": {"defect": "N on O's site", "site": ["O", "4e", 0.2614, 0.6348, 0.0022]}, "method": {"name": "r²SCAN supercell at one k-point, searched from several starting structures in PBEsol, relaxed in VASP, given its energies by single points in our DFT code, corrected for its size, and set against HSE06's band edges", "program": "VASP 6.6.1 for the supercells' structures, with our DFT code for their energies, our DFT code for the band edges and the permittivity, and pydefect 0.10.1 for the correction", "known_error": "Twenty-four acceptors' levels were 0.26 eV from measured ones on average, and mostly too deep; formation energies were 0.5 eV off for Schottky and Frenkel pairs, nearly all in halides, and a like calculation of neutral oxygen vacancies was 0.8 eV off. All those tests but the oxygen vacancies' had VASP's energies for the supercells, and not our DFT code's. The cells weren't relaxed again in our DFT code, which would usually change the energies only slightly. A capture's relaxation and emission peak are more sensitive to that."}, "notes": ["The remaining notes are on the crystal's structure and ground state.", "The gap in r²SCAN is typically 20 to 30% too narrow, by our tests."], "caution": "Some of these results are doubtful; see the notes after them.", "structure": {"cell": {"a": 8.592, "b": 9.694, "c": 9.214, "beta": 90.51}, "sites": [["Sr", "4e", 0.2499, 0.0869, 0.1152], ["Ga", "4e", 0.069, 0.6934, 0.0532], ["Ga", "4e", 0.4329, 0.0762, 0.7348], ["Ge", "4e", 0.0618, 0.0799, 0.7428], ["Ge", "4e", 0.4411, 0.6986, 0.0575], ["O", "4e", 0.0166, 0.0789, 0.3089], ["O", "4e", 0.0666, 0.6271, 0.6183], ["O", "4e", 0.0697, 0.1976, 0.6001], ["O", "4e", 0.2448, 0.075, 0.8292], ["O", "4e", 0.2614, 0.6348, 0.0022], ["O", "4e", 0.4243, 0.1981, 0.5843], ["O", "4e", 0.433, 0.6296, 0.6174], ["O", "4e", 0.4809, 0.0917, 0.3055]], "relaxed_in": "r²SCAN", "starting_structure": "a measured one from the Crystallography Open Database"}, "values": {"host_band_gap_eV": 5.15, "stable_charges": [3, 2, 1, 0, -1], "further_charges_may_be_stable": true, "transition_levels": [{"charges": "+3/+2", "above_valence_band_eV": null, "below_conduction_band_eV": null}, {"charges": "+2/+1", "above_valence_band_eV": 1.17, "below_conduction_band_eV": 3.98}, {"charges": "+1/0", "above_valence_band_eV": 1.32, "below_conduction_band_eV": 3.83}, {"charges": "0/-1", "above_valence_band_eV": 3.04, "below_conduction_band_eV": 2.1}], "formation_energy_with_fermi_level_at_valence_band_top_eV": {"+3": null, "+2": 0.53, "+1": null, "0": 3.02, "-1": 6.06}, "formation_energy_with_fermi_level_in_mid_gap_eV": 3.02, "growth_for_these_energies": {"favours_the_defect": "most", "chemical_potentials_from_elements_at_0_K_eV": {"N": -1.03, "O": -2.79}, "in_equilibrium_with": ["elemental Ge", "N₂ gas at 1000 K and 1 bar", "solid Ga₂O₃ from the Materials Project", "solid Sr₂Ga₂GeO₇ from our own calculations"]}, "unpaired_electrons": {"+3": null, "+2": 1, "+1": null, "0": 1, "-1": 0}, "capture_of_a_carrier": {"charge_before": -1, "captures": "hole", "zero_phonon_line_eV": 3.04, "relaxation_energy_eV": 1.33, "mean_phonon_energy_meV": 52, "huang_rhys_factor": 25.5, "classical_barrier_to_nonradiative_capture_eV": 0.56, "emission_peak_if_radiative_eV": 1.72, "emission_width_at_300_K_eV": 0.71}}, "ground_state": {"method": "r²SCAN", "program": "our DFT code", "energy_above_hull_meV_per_atom": 0, "magnetic_order": "none"}, "notes_on_the_results": {"notes": ["Charges from +3 to −1 were calculated, in a supercell of 104 atoms whose images lie 12.5 Å apart. There, at one mean-value k-point, away from Γ, VASP relaxed 23 defect structures with PBEsol, and then, with r²SCAN, the best at each charge that the defect held. A relaxation stops, often at its first step in the second functional, once it is predicted to gain under 4 meV more in the first or 8 meV in the second, and that gain is counted. One that runs out of steps may have up to 50 meV left. The size correction (after Kumagai and Oba) uses a static permittivity of 7.0 to 7.6 by axis. Of three sites it is on the one that is lowest at a charge of −1, by 0.23 and 0.38 eV in PBEsol. Its other charges were started only there, and on another site its levels may differ. Of the eight sites that O has, only three were calculated.", "Aligned by the mean electrostatic potential, HSE06's valence-band top lies 0.83 eV below r²SCAN's, and its conduction-band bottom 0.37 eV above r²SCAN's, whose gap is 3.94 eV with the supercell's settings. Unless it is said below, a deep level stays put while those edges move, so its depth changes by that edge's shift.", "The formation energies and levels are from single points in our DFT code with r²SCAN, at the same k-point, on the structures that VASP relaxed: the perfect cell's and the defect's at charges of +3, +2, +1, 0 and −1. The elements' energies are our DFT code's too, as the chemical potentials are. The structures, the spins, the orbitals that decide which states count and the relaxation that follows a capture are VASP's. So are r²SCAN's own gap and band edges above, and the energy by which the perfect crystal traps a carrier, which therefore compares only roughly with the energies here.", "At a charge of −1, it has 1 Ge at 1.79 Å and 1 Ga at 1.84 Å, where O had 1 Ge at 1.74 Å and 1 Ga at 1.81 Å, and lies 0.7 Å off the site. At a charge of 0, with one unpaired electron and 84% of the atoms' spin on one N, it has 1 Ge at 1.84 Å and 1 Ga at 1.89 Å, where O had 1 Ge at 1.74 Å and 1 Ga at 1.81 Å, and lies 0.4 Å off the site. At a charge of +1, with two unpaired electrons and 83% of the atoms' spin on one N, it has 1 Ge at 1.92 Å and 1 Ga at 1.96 Å, where O had 1 Ge at 1.74 Å and 1 Ga at 1.81 Å. At a charge of +2, with one unpaired electron and 92% of the atoms' spin on one N and one O, it has 1 O at 1.33 Å and 1 Ga at 1.99 Å, where O had 1 Ge at 1.74 Å and 1 Ga at 1.81 Å (of which 1 Ge is now 1.97 Å away), and lies 0.4 Å off the site, and one Ge atom has moved 1.5 Å off its site. At a charge of +3, it has 1 O at 1.21 Å, where O had 1 Ge at 1.74 Å and 1 Ga at 1.81 Å (of which 1 Ga is now 2.05 Å away and 1 Ge is now 2.00 Å away), and lies 0.3 Å off the site, and one O atom has moved 2.3 Å towards the defect's site.", "At a charge of −1 the defect can capture a hole from the valence-band top, which frees 3.04 eV. The atoms then move, by 5.1 amu^½ Å in mass-weighted distance, and give 1.33 eV to phonons, so the emission peaks at 1.72 eV. Of that relaxation, 0.36 eV is the correction for the cell's size, mostly for the ions' polarisation beyond it. The motion and its forces are only those within the cell. By the forces that set off that motion, the phonons' mean energy is 52 meV, and so the Huang–Rhys factor is 26. That makes the band 0.62 eV wide at half its height in the cold, and 0.71 eV at 300 K. The two states' parabolas cross 0.56 eV up, which is the classical barrier to capture without light. Any error in HSE06's gap passes into these energies. Stiff modes rule the phonons' mean energy, so the Huang–Rhys factor is a lower bound. The hole is taken from its band's edge, though by this method it first traps itself in this crystal, by 0.90 eV, which would lower the zero-phonon line by as much. In our tests in GaN, this method's emission peaks were 0.15 to 0.9 eV too low.", "N₂ and O₂ are taken as no richer than at 1000 K and 1 bar, and all else is at 0 K. With the Fermi level near enough to the valence-band top its energy is below zero, so it would form until it had pushed the Fermi level back.", "The size correction reaches 1.8 eV, so the energy at a charge of +3 is less sure. By this method, the last hole at a charge of +3 is bound hardly more deeply, if at all, than one that traps itself in the perfect crystal, which gains 0.90 eV with its self-interaction avoided. So it may belong or pass to the host, and that charge may not be stable. The charges +2 and +1 came out stable by no more than this method's error, so they may not all be stable. No charge more positive than +3 was calculated, though it may reach one, so a level may be missing, and the formation energy too high. Each charge's spin was chosen at a k-point that splits degenerate levels, and in PBEsol unless another came close there, so a higher one may be the true one. Only the nearest neighbours are listed, so longer bonds may be left out. HSE06 often makes so wide a gap too narrow, by a few tenths of an eV or, in the widest, by over 2 eV, so levels may lie further from one edge or both than is given, and one just inside the true gap may be missed. The edges' error also passes into the formation energies of charged states, and of those with a shallow or localised carrier.", "With two or more holes, this defect may have a lower structure than the search found, since the atoms around it can then bond or move in more ways than were tried. So the values that this is likeliest to change aren't given, and the others are for the structures that were found."]}, "run_times": {"this_property": ["Our DFT code, r²SCAN single point (52 atoms, 16 k-points): 18 s on 16 vCPUs (AMD EPYC).", "Our DFT code, r²SCAN single point, 6 runs (104 atoms, 1 k-point): from 33 s (charged cell) to 3.8 min (spin-polarised, charged cell) on 4 vCPUs (Intel Xeon), summing to 14 min.", "Our DFT code, HSE06 single point (52 atoms, 8 k-points): 2.4 min on 32 vCPUs (AMD EPYC).", "Our DFT code, r²SCAN single point with band energies (52 atoms, 36 k-points, bands at 4 k-points): 25 s on 16 vCPUs (AMD EPYC).", "Our DFT code, r²SCAN DFPT Γ-point phonons, permittivity and Born charges with their ground state (52 atoms, 16 k-points, further k-points of its own for the field's response): 5.2 min on 16 vCPUs (AMD EPYC).", "pydefect, finite-size charge corrections, 26 runs: 1 to 3 s each on 4 vCPUs (AMD EPYC), summing to 57 s.", "Its runs, timed or not, include those on the perfect crystal, and any on an element, but not those behind its hull of competing phases."]}}